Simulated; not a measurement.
{"formula": "Rb2CeSnSe4", "space_group": "P2/m", "property": "band gap", "method": {"name": "HSE06, without phonons or spin–orbit coupling, but for the values that name the coupling", "program": "dft", "known_error": "In our three tests on gaps that end in an empty f level, HSE06 without spin–orbit coupling lay 0 to 1.1 eV above the measured optical gap."}, "notes": ["The change that spin–orbit coupling makes to the gap is from HSE06 made self-consistent with it.", "Coordinates of k are in the reciprocal axes of the conventional cell.", "The remaining notes are on the crystal's structure and ground state.", "r²SCAN leaves the 4f electron of trivalent Ce at the Fermi level, which can make an insulator a metal. A partly filled 4f shell has several states in r²SCAN, and a calculation can end in one that is up to 0.1 eV per atom above the lowest.", "The ground state's two gaps alone don't show whether spin–orbit coupling has inverted the bands."], "caution": "The crystal's structure or ground state is in some doubt; see the notes after the results.", "values": {"band_gap_eV": 0.8, "gap_type": "direct", "valence_top_at": "zone-boundary point k = (0, 0.5, 0.5)", "conduction_bottom_at": "zone-boundary point k = (0, 0.5, 0.5)", "least_direct_gap_eV": 0.8, "band_gap_with_spin_orbit_eV": 0.74, "least_direct_gap_with_spin_orbit_eV": 0.74}, "structure": {"cell": {"a": 7.545, "b": 4.313, "c": 8.142, "beta": 107.25}, "sites": [["Rb", "1a", 0, 0, 0], ["Rb", "1e", 0.5, 0.5, 0], ["Ce", "1f", 0, 0.5, 0.5], ["Sn", "1g", 0.5, 0, 0.5], ["Se", "2m", 0.2245, 0, 0.6969], ["Se", "2n", 0.253, 0.5, 0.3023]], "relaxed_in": "r²SCAN+rVV10", "starting_structure": "a calculated one from the Alexandria database"}, "ground_state": {"method": "r²SCAN+rVV10", "program": "dft", "energy_above_hull_meV_per_atom": 54, "band_gap_eV": 0.25, "band_gap_with_spin_orbit_eV": 0.13, "magnetic_order": "none"}, "notes_on_the_results": {"notes": ["The remaining notes are on the crystal's structure and ground state.", "Its Ce comes out tetravalent, with no moment, which is doubtful in a compound without N, O, F or Cl: in our tests Ce was trivalent in all 30 such compounds that had a gap and a measured structure, though most of their formulas ask for that. So the real crystal, if it exists, may have moments on Ce, and then a narrower gap or none, whatever the method's usual error."]}, "run_times": {"this_property": ["HSE06 single point with band energies, 6 runs (8 atoms): from 37 s (16 k-points, bands at 5 k-points) to 2.6 min (72 k-points, bands at 5 k-points) on 16 vCPUs, summing to 11 min.", "HSE06 single point, 3 runs (8 atoms): from 42 s (16 k-points) to 2.5 min (72 k-points) on 16 vCPUs (Intel Xeon), summing to 4.1 min.", "HSE06+SOC single point with band energies, 2 runs (8 atoms, 45 k-points): 7.4 min (bands at 7 k-points) and 7.8 min (bands at 3 k-points) on 32 vCPUs (Intel Xeon).", "Together these used 12 vCPU-hours."]}}